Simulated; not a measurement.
{"formula": "Sc2HfSe4", "space_group": "C2/m", "property": "band gap", "method": {"name": "HSE06, without phonons or spin–orbit coupling, but for the values that name the coupling", "program": "dft", "known_error": "In our tests HSE06 closed several narrow gaps, of up to 0.3 eV, and an optical one of 0.75 eV. A zero can also be false where the real crystal has a lower symmetry."}, "notes": ["The calculation keeps the crystal's symmetry, so it could miss a gap that needs orbitals or charges to order, or atoms to pair."], "structure": {"cell": {"a": 14.049, "b": 3.853, "c": 6.77, "beta": 118.56}, "sites": [["Sc", "4i", 0.2549, 0, 0.236], ["Hf", "2a", 0, 0, 0], ["Se", "4i", 0.1192, 0, 0.7898], ["Se", "4i", 0.3728, 0, 0.7095]], "relaxed_in": "r²SCAN", "starting_structure": "a calculated one from the Alexandria database"}, "values": {"band_gap_eV": 0.0, "band_gap_with_spin_orbit_eV": 0.0}, "ground_state": {"method": "r²SCAN", "program": "dft", "energy_above_hull_meV_per_atom": 52, "band_gap_eV": 0.0, "band_gap_with_spin_orbit_eV": 0.0, "magnetic_order": "none"}, "notes_on_the_results": {"notes": ["The valence and conduction bands overlap, by at least 0.35 eV.", "When HSE06 is made self-consistent with spin–orbit coupling, any gap is still under 0.05 eV."]}, "run_times": {"this_property": ["HSE06 single point with band energies (7 atoms, 108 k-points, bands at 6 k-points): 22 s on 16 vCPUs (AMD EPYC).", "HSE06+SOC single point with band energies (7 atoms, 108 k-points, bands at 3 k-points): 2.3 min on 32 vCPUs (AMD EPYC).", "Together these used 78 vCPU-minutes."]}}